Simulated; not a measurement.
{"formula": "AgGaSe2", "space_group": "I-42d", "property": "relaxed structure and ground state", "method": {"name": "B3LYP", "program": "dft", "in_general": "The crystal is relaxed with density functional theory in a plane-wave PAW code, using B3LYP, a hybrid functional that was fitted to molecules, with a fifth of exact exchange, with spin. DFT starts from a learned potential's guess (PET-MAD or PET-OMat) where that lies near the starting structure, and from the starting structure too where the guess goes far. A few collinear magnetic orders are tried wherever a moment survives, and the relaxation keeps the starting symmetry unless such an order lowers it. All this is at 0 K, for perfectly ordered crystals, without zero-point energy, spin–orbit coupling, a Hubbard U or long-range dispersion forces. Here r²SCAN relaxes each crystal first and searches its magnetic orders. B3LYP then relaxes it again on a coarser k-mesh, and its energy is corrected to the usual mesh by the change that r²SCAN shows between the two. In HSE06, where we tested it, that leaves an error of about 2 meV per atom in an insulator, and up to 20 in a metal. Where both functionals give a crystal no moments and a gap of over 0.15 eV, and r²SCAN shows that the coarser mesh displaces its structure, that is corrected in the same way."}, "values": {"volume_Å3_per_atom": 26.5, "density_g_per_cm3": 5.26, "formation_energy_eV_per_atom": -0.605, "band_gap_eV": 1.44, "least_direct_gap_eV": 1.44, "magnetic_order": "none"}, "structure": {"cell": {"a": 6.134, "c": 11.271}, "sites": [["Ag", "4a", 0, 0, 0], ["Ga", "4b", 0, 0, 0.5], ["Se", "8d", 0.2861, 0.25, 0.125]], "relaxed_in": "B3LYP", "starting_structure": "a measured one from the Crystallography Open Database", "before_relaxation": {"space_group": "I-42d", "cell": {"a": 5.973, "c": 10.88}, "sites": [["Ag", "4a", 0, 0, 0], ["Ga", "4b", 0, 0, 0.5], ["Se", "8d", 0.27, 0.25, 0.125]]}}, "measured": ["Measured at an unlisted temperature: a = 5.973 Å and c = 10.880 Å (Hahn et al., Zeitschrift für anorganische und allgemeine Chemie, 1953; COD 1509351). The relaxed volume is 9.2% larger. In the measured cell, the relaxed fractional coordinates put every atom within 0.10 Å of its measured place."], "notes_on_the_results": {"notes": ["Relaxed AgGaSe₂: space group I-42d, 8 atoms in the primitive cell, 26.50 Å³ per atom, 5.26 g/cm³", "Neighbours: Ag has 4 Se at 2.72 Å [AgSe₄ tetrahedron, angles 106 to 118°]. Ga has 4 Se at 2.46 Å [GaSe₄ tetrahedron]. Se has 2 Ga at 2.46 Å (116° apart) and 2 Ag at 2.72 Å.", "Formation energy: −0.605 eV per atom, from fcc Ag (space group Fm-3m), α-Ga (space group Cmce) and trigonal Se (space group P3_121).", "Magnetism: no moments. No lower state with moments came from a search in r²SCAN, or from a start with high spins in B3LYP.", "r²SCAN had relaxed the crystal to 24.87 Å³ per atom.", "Band gap (B3LYP): 1.44 eV, direct, at Γ. On this structure r²SCAN's gap is 0.70 eV, and direct."]}, "run_times": {"this_calculation": ["r²SCAN single point, 5 runs (8 atoms): from 12 s (200 k-points) to 38 s (6×6×6 k-mesh) on 4 vCPUs (Intel Xeon), summing to 1.8 min.", "r²SCAN relaxation (8 atoms, 5×5×5 k-mesh, 4 steps): 30 s on 4 vCPUs (Intel Xeon 6975P-C).", "B3LYP single point, 5 runs (8 atoms, 75 k-points): from 18 s to 3.2 min (spin-polarised) on 16 vCPUs, summing to 6.2 min.", "PBEsol+U single point (8 atoms, 16 k-points, spin-polarised): 12 s on 4 vCPUs (Intel Xeon Platinum 8488C).", "B3LYP relaxation (8 atoms, 75 k-points, 4 steps): 2.4 min on 16 vCPUs (Intel Xeon).", "r²SCAN single point with band energies, 2 runs (8 atoms, 5×5×5 k-mesh): 9 s (bands at 3 k-points) and 28 s (bands at 70 k-points) on 4 vCPUs (Intel Xeon).", "B3LYP single point with band energies (8 atoms, 75 k-points, bands at 2 k-points): 31 s on 16 vCPUs (AMD EPYC).", "Together these used 2.6 vCPU-hours."]}}